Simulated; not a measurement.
{"step": "NH3* → NH2* + H*", "covered_by": "CO*, 8 in the cell, or 7.8 a nm²", "face": "Ir(111)", "about": "Part of a network of reactions for the thermal atomic layer deposition of Ir on itself. The slab was cut from the crystal at rev-vdW-DF2's lattice (a = 3.859 Å), and is 11.1 Å thick, with its lowest 67% of atoms held. In rev-vdW-DF2's tests of this slab with Cl, CO and an adatom, a finer k-mesh than the energies' moved an energy of adsorption by up to 0.02 eV (1.0%), a wider cell (where the site was the same) by 0.05 eV (2.3%), and more held layers by 0.06 eV (2.9%), where the percentages are of those energies' mean size.", "method": "Plane-wave PAW DFT in our DFT code. rev-vdW-DF2 made the structures and vibrations, from starts that learned potentials proposed, and r²SCAN+rVV10, optB88-vdW and RPBE are single points on those structures. optB88-vdW is close kin to rev-vdW-DF2, so their agreement shows little. RPBE has no dispersion, so it binds large fragments too weakly, to the slab and to each other. A star marks what is adsorbed. Energies are electronic, with no zero-point energy unless they say so. PET-MAD ran with D3 dispersion. The slab is Ir96, with its lowest 64 atoms held, in a cell of 1.03 nm² by 27.5 Å, with a dipole correction. Its k-mesh is 2×2 shifted for structures and 3×3 shifted for energies, which are extrapolated from a Gaussian smearing of 0.2 eV. Each energy had a search for lower electronic states. rev-vdW-DF2's also tested for a magnet, and the other methods have spin only where it found one. In a bond or a structure the slab's atoms are marked (s) and the layer's (l), and z is from the slab's highest atom under the layer alone. Atoms count as bonded within 1.22 times the sum of their covalent radii plus 0.1 Å, and hollows of different stacking aren't told apart. Wavenumbers are with the slab held still, so by the reduced mass the stretch of a bond to one of its atoms is too low, by up to about half where that atom is much the lighter. The layer is held still too, so the stretch of a heavy atom's bond to one of its light atoms can be several times too low. The layer's copies are spectators, and whatever the equation names is added to them. Every structure has that same count, which stay whole on the slab but are arranged anew, and its energy is taken against the layer alone, as its own search arranged it, which needn't be the lowest way. What is added can squeeze the spectators into the rest of a small cell, which can cost more than on a wide face at this coverage. Only a metal atom that is added, bare or in a complex, may bond to spectators, and not if one of its ligands is their like. Any other bond to one counts as another species, and so as another step. Whether such a layer would form, or last at a process's temperature, isn't tested here. Each reactant and product is at its lowest found, in a cell of its own with the whole layer.", "the_layer_alone_in_rev-vdW-DF2": {"copies_by_their_bonds": {"C to 1 Ir": 8}}, "search": "The learned potential PET-MAD began 18 scans and 40 guesses with the bonds half made, tried tops in 64 further arrangements of the spectators, and refined the lowest. DFT tried 3 of its lowest paths, and a lower one may exist. Moves between sites, of the spectators too, are taken to be faster than the step.", "known_errors": ["Against 15 barriers of small molecules on Ru, Rh, Ir and NiAl, derived from measurements (three are those of functionals that match molecular beams, one of them RPBE), the mean absolute error was 0.41 eV (46% of the mean size) in rev-vdW-DF2, 0.50 (55%) in r²SCAN+rVV10, 0.35 (39%) in optB88-vdW and 0.16 (18%) in RPBE. On average rev-vdW-DF2 put the 7 from the gas 0.56 eV (77%) too low, the 5 splittings on the surface 0.29 eV (31%) too low and the 3 recombinations 0.28 eV (22%) too high. In rev-vdW-DF2, 29 differences between them of over 0.2 eV (0.87 on average) were 58% off, and 86% had the right sign. So rev-vdW-DF2 missed our pass mark (0.2 eV and 25%, with differences under 50% off and 85% right in sign). RPBE met it. Trends between faces are barely tested. No measured case had a halogen, a precursor or a large ligand, or was on Mo or a silicide.", "That check is of clean faces. Among spectators only two values were checked, water's binding among O on Ru and CO's barrier to burning among O on Rh (with 0.44 of a layer, against the measured 0.5), and the mean absolute error was 0.18 eV (20% of the mean size) in rev-vdW-DF2, 0.33 (37%) in r²SCAN+rVV10, 0.18 (21%) in optB88-vdW and 0.27 (30%) in RPBE. These are too few for a pass.", "A lower arrangement may exist. A fragment that is no step's reactant has seldom had such a start.", "Of 161 random states and tops on covered faces, a search twice as long from another seed found one lower by over 0.1 eV for 29 (18%), by 1.12 eV at most, and only a higher one for 25. It found one for 1 of the 2 that had none.", "In 14 random cases with no spin in the narrower cells, VASP's r²SCAN+rVV10 gave the saddles' heights over their two ends within 0.008 eV of this program's on average (1.0% of their mean size), and 0.04 eV at worst."], "outcome": "The top is a saddle that was converged on DFT's forces, with a negative curvature along its mode. DFT relaxations from its two sides gave the structures before and after it. Those could stop at 0.05 eV/Å, so either may be a shelf and no true minimum.", "top_above_the_reactants_eV": {"covered": {"rev-vdW-DF2": 1.39, "r²SCAN+rVV10": 1.5, "optB88-vdW": 1.42, "RPBE": 1.5, "range": "0.11 eV, 8% of their mean size (0.11 eV without RPBE)"}, "clean": {"rev-vdW-DF2": 1.32, "r²SCAN+rVV10": 1.41, "optB88-vdW": 1.33, "RPBE": 1.38}}, "top_above_the_free_molecule_eV": {"covered": {"rev-vdW-DF2": 0.48, "r²SCAN+rVV10": 0.37, "optB88-vdW": 0.51, "RPBE": 1.42, "range": "1.05 eV, 151% of their mean size (0.14 eV without RPBE)", "signs": "agree"}, "clean": {"rev-vdW-DF2": 0.01, "r²SCAN+rVV10": -0.07, "optB88-vdW": 0.05, "RPBE": 0.64}}, "top_above_the_products_eV": {"covered": {"rev-vdW-DF2": 1.01, "r²SCAN+rVV10": 1.14, "optB88-vdW": 0.99, "RPBE": 0.96, "range": "0.18 eV, 18% of their mean size (0.15 eV without RPBE)"}, "clean": {"rev-vdW-DF2": 1.02, "r²SCAN+rVV10": 1.16, "optB88-vdW": 1.0, "RPBE": 0.94}}, "reaction_energy_eV": {"covered": {"rev-vdW-DF2": 0.38, "r²SCAN+rVV10": 0.36, "optB88-vdW": 0.43, "RPBE": 0.54, "range": "0.18 eV, 42% of their mean size (0.07 eV without RPBE)", "signs": "agree"}, "clean": {"rev-vdW-DF2": 0.3, "r²SCAN+rVV10": 0.25, "optB88-vdW": 0.33, "RPBE": 0.44}}, "rise_of_the_top_from_the_clean_face_eV": {"rev-vdW-DF2": 0.46, "r²SCAN+rVV10": 0.44, "optB88-vdW": 0.46, "RPBE": 0.78, "range": "0.34 eV, 64% of their mean size (0.02 eV without RPBE)", "signs": "agree"}, "rates": {"about": "By transition-state theory, at kT/h over the highest in free energy of the top and the two sides, with no tunnelling, diffusion or count of equivalent paths. Where two fragments meet, a constant is per site, and is to be multiplied by both coverages. The adsorbate's atoms vibrate harmonically on a rigid slab, with imaginary modes and those under 50 cm⁻¹ raised to that, which understates the entropy of what is loosely bound. They leave out the layer's own vibrations and the entropy of its arrangements.", "°C": [200, 300, 400], "forward": {"rev-vdW-DF2_zero_point_change_to_the_top_eV": -0.25, "rev-vdW-DF2_prefactor_over_the_top_at_300_°C_per_s": "1.1e+13", "log10_rate_constant_per_s": {"rev-vdW-DF2": [0.8, 3.0, 4.6], "r²SCAN+rVV10": [-0.3, 2.1, 3.8], "optB88-vdW": [0.5, 2.8, 4.4], "RPBE": [-0.4, 2.0, 3.7], "range": [1.2, 1.0, 0.9], "range_without_RPBE": [1.1, 0.9, 0.8]}}, "backward": {"rev-vdW-DF2_zero_point_change_to_the_top_eV": -0.11, "rev-vdW-DF2_prefactor_over_the_top_at_300_°C_per_s": "2.2e+13", "log10_rate_constant_per_s": {"rev-vdW-DF2": [3.7, 5.5, 6.7], "r²SCAN+rVV10": [2.3, 4.3, 5.7], "optB88-vdW": [3.9, 5.6, 6.8], "RPBE": [4.2, 5.9, 7.1], "range": [1.9, 1.6, 1.4], "range_without_RPBE": [1.6, 1.3, 1.1]}}, "from_the_gas": {"about": "Of an ideal gas that is trapped at every collision, and then either leaves or takes this step, on 15 sites a nm². It assumes a free way to where the path begins, which may be a ready hole in the layer, so the real chance may be orders of magnitude lower.", "collisions_per_site_and_s_at_10_Pa": [20000.0, 18000.0, 16000.0], "log10_chance_per_collision_if_the_way_in_is_free": {"rev-vdW-DF2": [-7.3, -6.5, -5.9], "r²SCAN+rVV10": [-6.1, -5.5, -5.1], "optB88-vdW": [-7.7, -6.8, -6.2], "RPBE": [-17.3, -14.8, -13.0], "range": [11.2, 9.3, 7.9], "range_without_RPBE": [1.6, 1.3, 1.1]}}}, "in_rev-vdW-DF2": {"apart": {"NH3*": "N to 1 Ir", "H*": "H to 1 Ir", "NH2*": "N to 2 Ir"}, "along_the_path": {"before": {"eV_against_the_top_on_the_structures_mesh": -1.34, "parting_N1–H4_Å": 1.03, "bonded": "N to 1 Ir"}, "top": {"eV_against_the_top_on_the_structures_mesh": 0.0, "parting_N1–H4_Å": 1.72, "bonded": "N to 1 Ir; H to 1 Ir"}, "after": {"eV_against_the_top_on_the_structures_mesh": -0.21, "parting_N1–H4_Å": 2.56, "bonded": "N to 1 Ir; H to 1 Ir"}}, "at_the_top": {"bonds_to_the_slab_Å": {"N1–Ir(s)": [2.03], "H4–Ir(s)": [1.68]}, "own_bonds_Å": {"N1–H2": 1.02, "N1–H3": 1.02}, "bader_charge_e": -0.1, "bader_charges_e": {"N1": -0.94, "H2": 0.38, "H3": 0.38, "H4": 0.08}, "work_function_eV": {"the_layer_alone": 6.23, "with_it": 5.97}, "wavenumbers_cm-1": "707i 179 269 298 475 556 660 784 1470 1486 3365 3480", "to_the_nearest_spectators_Å": ["H2–C(l) 2.52", "H4–C(l) 2.91", "N1–C(l) 3.06"], "structure_Å": "N1 0.00 0.00 1.85; H2 0.77 -0.28 2.46; H3 -0.67 0.58 2.36; H4 -0.76 -1.46 1.33; Ir(s) 0.30 0.34 -0.13; Ir(s) -1.03 -1.97 -0.24; C(l) 3.18 -0.04 1.79; C(l) 0.47 -4.05 1.79; C(l) 1.38 2.74 1.80"}}, "run_times": ["a search for a fragment's layers with the learned potential PET-MAD (136 atoms): 3,047 s on 16 vCPUs (AMD EPYC).", "anneals by molecular dynamics, and relaxations with a learned potential, and not DFT (112 atoms): 83 s on one shared H100.", "relaxations with a learned potential, and not DFT (112 atoms): 2 s on one shared H100.", "rev-vdW-DF2 relaxation of a slab in our DFT code, 5 runs (112 atoms): 79 to 143 s each on 16 vCPUs (AMD EPYC, Intel Xeon).", "rev-vdW-DF2 single point on a slab in our DFT code, with a search for lower electronic states, 3 runs (112 to 116 atoms): 47 to 2,011 s each on 16 vCPUs (AMD EPYC, Intel Xeon).", "a search for a fragment's poses with the learned potential PET-MAD (100 atoms): 77 s on 16 vCPUs (AMD EPYC).", "a search for a step's saddles with the learned potential PET-MAD, 2 runs (100 to 116 atoms): 969 to 2,265 s each on 16 vCPUs (AMD EPYC).", "a search for a fragment's poses among spectators with the learned potential PET-MAD (116 atoms): 295 s on 16 vCPUs (Intel Xeon).", "rev-vdW-DF2 search for a saddle and its ends in our DFT code, with the learned potential PET-MAD choosing the steps (116 atoms): 1,258 s on 16 vCPUs (AMD EPYC).", "r²SCAN+rVV10 single point on a slab in our DFT code, with a search for lower electronic states, 2 runs (112 to 116 atoms): 358 to 452 s each on 16 vCPUs (AMD EPYC).", "optB88-vdW single point on a slab in our DFT code, with a search for lower electronic states, 2 runs (112 to 116 atoms): 72 to 112 s each on 16 vCPUs (AMD EPYC).", "RPBE single point on a slab in our DFT code, with a search for lower electronic states, 2 runs (112 to 116 atoms): 49 to 83 s each on 16 vCPUs (AMD EPYC).", "rev-vdW-DF2 force constants of an adsorbate by finite differences in our DFT code (116 atoms): 1,482 s on 16 vCPUs (Intel Xeon)."]}